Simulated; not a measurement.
{"fragment": "HCOO", "formula": "CHO2", "covered_by": "(CH3)3CN*, 5 in the cell, or 2.9 a nm²", "face": "Mo(110)", "about": "Part of a network of reactions for the thermal atomic layer deposition of Mo on itself. The slab was cut from the crystal at rev-vdW-DF2's lattice (a = 3.149 Å), and is 6.7 Å thick, with its lowest 50% of atoms held. In rev-vdW-DF2's tests of this slab with Cl, CO and an adatom, a finer k-mesh than the energies' moved an energy of adsorption by up to 0.03 eV (1.5%), a wider cell (where the site was the same) by 0.02 eV (0.8%), and more held layers by 0.02 eV (0.9%), where the percentages are of those energies' mean size. ", "method": "Plane-wave PAW DFT in our DFT code. rev-vdW-DF2 made the structures and vibrations, from starts that learned potentials proposed, and r²SCAN+rVV10, optB88-vdW and RPBE are single points on those structures. optB88-vdW is close kin to rev-vdW-DF2, so their agreement shows little. RPBE has no dispersion, so it binds large fragments too weakly, to the slab and to each other. A star marks what is adsorbed. Energies are electronic, with no zero-point energy unless they say so. PET-MAD ran with D3 dispersion. The slab is Mo100, with its lowest 50 atoms held, in a cell of 1.75 nm² by 25 Å, with a dipole correction. Its k-mesh is 2×2 shifted for structures and 3×3 for energies, which are extrapolated from a Gaussian smearing of 0.2 eV. Each energy had a search for lower electronic states. rev-vdW-DF2's also tested for a magnet, and the other methods have spin only where it found one. In a bond or a structure the slab's atoms are marked (s) and the layer's (l), and z is from the slab's highest atom under the layer alone. Atoms count as bonded within 1.22 times the sum of their covalent radii plus 0.1 Å, and hollows of different stacking aren't told apart. Wavenumbers are with the slab held still, so by the reduced mass the stretch of a bond to one of its atoms is too low, by up to about half where that atom is much the lighter. The layer is held still too, so the stretch of a heavy atom's bond to one of its light atoms can be several times too low. The layer's copies are spectators, and whatever the equation names is added to them. Every structure has that same count, which stay whole on the slab but are arranged anew, and its energy is taken against the layer alone, as its own search arranged it, which needn't be the lowest way. What is added can squeeze the spectators into the rest of a small cell, which can cost more than on a wide face at this coverage. Only a metal atom that is added, bare or in a complex, may bond to spectators, and not if one of its ligands is their like. Any other bond to one counts as another species, and so as another step. Whether such a layer would form, or last at a process's temperature, isn't tested here.", "the_layer_alone_in_rev-vdW-DF2": {"copies_by_their_bonds": {"N to 3 Mo": 5}}, "known_errors": ["Against 9 binding energies of H, O and small molecules on Ru, Rh and Ir, derived from measurements, the mean absolute error was 0.33 eV (29% of the mean size) in rev-vdW-DF2, 0.49 (43%) in r²SCAN+rVV10, 0.33 (29%) in optB88-vdW and 0.29 (25%) in RPBE. In rev-vdW-DF2, all of them were too strong. RPBE's error is mostly that of NH₃ and two alkanes, which it binds too weakly or not at all. In rev-vdW-DF2, 7 differences between them of over 0.2 eV (0.61 on average) were 25% off, and 100% had the right sign. So rev-vdW-DF2 missed our pass mark (0.2 eV and 25%, with differences under 50% off and 85% right in sign). Trends between faces are barely tested. No measured case had a halogen, a precursor or a large ligand, or was on Mo or a compound.", "That check is of clean faces. Among spectators only two values were checked, water's binding among O on Ru and CO's barrier to burning among O on Rh (with 0.44 of a layer, against the measured 0.5), and the mean absolute error was 0.18 eV (20% of the mean size) in rev-vdW-DF2, 0.33 (37%) in r²SCAN+rVV10, 0.18 (21%) in optB88-vdW and 0.27 (30%) in RPBE. These are too few for a pass.", "A lower arrangement may exist. A fragment that is no step's reactant has seldom had such a start.", "Of 161 random states and tops on covered faces, a search twice as long from another seed found one lower by over 0.1 eV for 29 (18%), by 1.12 eV at most, and only a higher one for 25. It found one for 1 of the 2 that had none.", "In 14 random cases with no spin in the narrower cells, VASP's r²SCAN+rVV10 gave the saddles' heights over their two ends within 0.008 eV of this program's on average (1.0% of their mean size), and 0.04 eV at worst."], "search": "The learned potential PET-MAD relaxed 73 starts, and then 32 changes to the lowest. Some were set aside, as it bonded to a spectator (2 starts). Another learned potential relaxed the lowest again. DFT relaxed 4 of the proposed structures.", "reaction": "2 H2O(g) + CH4(g) → HCOO* + 3.5 H2(g)", "its_energy_eV": {"covered": {"rev-vdW-DF2": 0.01, "r²SCAN+rVV10": 0.04, "optB88-vdW": -0.12, "RPBE": 1.55, "range": "1.67 eV, 388% of their mean size (0.16 eV without RPBE)", "signs": "differ"}, "clean": {"rev-vdW-DF2": -0.16, "r²SCAN+rVV10": -0.11, "optB88-vdW": -0.26, "RPBE": 0.98}}, "rise_from_the_clean_face_eV": {"rev-vdW-DF2": 0.16, "r²SCAN+rVV10": 0.15, "optB88-vdW": 0.14, "RPBE": 0.57, "range": "0.43 eV, 169% of their mean size (0.02 eV without RPBE)", "signs": "agree"}, "in_rev-vdW-DF2": {"bonded": "O to 2 Mo (×2); C to 2 Mo", "bonded_on_the_clean_face": "O to 2 Mo (×2); C to 2 Mo", "bonds_to_the_slab_Å": {"O1–Mo(s)": [2.13, 2.17], "C2–Mo(s)": [2.21, 2.67], "O4–Mo(s)": [2.16, 2.17]}, "own_bonds_Å": {"O1–C2": 1.38, "C2–H3": 1.1, "C2–O4": 1.38}, "bader_charge_e": -1.35, "bader_charges_e": {"O1": -1.1, "C2": 0.81, "H3": 0.05, "O4": -1.11}, "work_function_eV": {"the_layer_alone": 3.5, "with_it": 3.52}, "wavenumbers_cm-1": "164 252 276 370 392 475 583 817 1035 1076 1290 3027", "to_the_nearest_spectators_Å": ["H3–H(l) 2.01", "O1–H(l) 2.28", "O1–H(l) 2.44"], "structure_Å": "O1 0.00 0.00 1.61; C2 0.99 -0.93 1.80; H3 1.55 -0.77 2.74; O4 0.68 -2.26 1.59; Mo(s) -1.52 0.17 0.08; Mo(s) 1.26 0.17 -0.10; Mo(s) 2.09 -2.52 -0.03; Mo(s) -0.65 -2.56 -0.08; H(l) 3.42 -0.23 3.21; H(l) -0.88 -1.10 3.41; H(l) -0.03 2.14 2.78"}, "notes": ["Some of the clean face's values are from a cell of another width."], "run_times": ["a search for a fragment's layers with the learned potential PET-MAD (226 atoms): 4,236 s on 16 vCPUs (AMD EPYC).", "anneals by molecular dynamics, and relaxations with a learned potential, and not DFT (170 atoms): 142 s on one shared H100.", "relaxations with a learned potential, and not DFT, 2 runs (170 to 174 atoms): 2 to 3 s each on one shared H100.", "rev-vdW-DF2 relaxation of a slab in our DFT code, 8 runs (170 to 174 atoms): 277 to 2,856 s each on 16 vCPUs (AMD EPYC, Intel Xeon).", "a run of our DFT code that needed more memory, 2 runs (170 to 174 atoms): 297 to 347 s each on 16 vCPUs (AMD EPYC).", "rev-vdW-DF2 single point on a slab in our DFT code, with a search for lower electronic states, 2 runs (170 to 174 atoms): 303 to 556 s each on 32 vCPUs (AMD EPYC, Intel Xeon).", "a search for a fragment's poses with the learned potential PET-MAD (104 atoms): 694 s on 16 vCPUs (Intel Xeon).", "a search for a fragment's poses among spectators with the learned potential PET-MAD (174 atoms): 1,141 s on 16 vCPUs (Intel Xeon).", "r²SCAN+rVV10 single point on a slab in our DFT code, with a search for lower electronic states, 2 runs (170 to 174 atoms): 345 to 393 s each on 16 vCPUs (AMD EPYC).", "optB88-vdW single point on a slab in our DFT code, with a search for lower electronic states, 2 runs (170 to 174 atoms): 108 to 222 s each on 16 vCPUs (AMD EPYC, Intel Xeon).", "RPBE single point on a slab in our DFT code, with a search for lower electronic states, 2 runs (170 to 174 atoms): 95 to 359 s each on 16 vCPUs (AMD EPYC, Intel Xeon).", "rev-vdW-DF2 single point on a slab in our DFT code, with a search for lower electronic states (170 atoms): 82 s on 16 vCPUs (AMD EPYC).", "rev-vdW-DF2 force constants of an adsorbate by finite differences in our DFT code (174 atoms): 1,198 s on 16 vCPUs (AMD EPYC)."]}